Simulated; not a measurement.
{"formula": "Bi", "space_group": "Cmce", "property": "lattice thermal conductivity", "of": {"temperature_K": 300}, "method": {"name": "harmonic phonons by finite displacements in r²SCAN+rVV10", "program": "Our DFT code for the forces and phonopy 4.13 for the interpolation, with our own scripts for the force constants and sums", "known_error": "In our tests of r²SCAN, 11 of 136 crystals with a measured structure had an imaginary mode, and in 7 crystals whose lowest mode was at 20i to 73i cm⁻¹, VASP's lay within 9 cm⁻¹ of it."}, "notes": ["The electrons are smeared by 0.15 eV, which weakens any anomaly that comes from the Fermi surface.", "In a metal an imaginary mode can depend on the functional: in our test on a compound without moments, one of about 70i cm⁻¹ in r²SCAN was a real 75 in PBEsol.", "The k-points can move a metal's low modes far: in our tests a denser mesh raised one by half in one metal, and made a large imaginary one real in another.", "Wavevectors q are in the reciprocal axes of the conventional cell.", "The vibrations are calculated without spin–orbit coupling, which can shift them with such heavy atoms."], "caution": "Some of these results are doubtful; see the notes after them.", "structure": {"cell": {"a": 11.598, "b": 6.644, "c": 6.58}, "sites": [["Bi", "8d", 0.1999, 0, 0], ["Bi", "8f", 0, 0.1873, 0.3422]], "relaxed_in": "r²SCAN+rVV10", "starting_structure": "a calculated one from the Materials Project"}, "values": {"conductivity_W_per_m_K": null}, "ground_state": {"method": "r²SCAN+rVV10", "program": "our DFT code", "energy_above_hull_meV_per_atom": 123, "magnetic_order": "none"}, "notes_on_the_results": {"notes": ["No conductivity was calculated, since the Boltzmann equation needs every phonon to be real.", "The imaginary modes weren't calculated again with more k-points, although too few can make one where the bands are steep.", "There are imaginary modes at 1 of the 6 wavevectors that were calculated. The lowest calculated mode is 28i cm⁻¹ at the zone-boundary point q = (1, 0, 0). It moves the atoms mostly along c. So the crystal, as calculated, would distort at 0 K, unless zero-point motion prevents it. Heat can make such a structure stable, which harmonic phonons can't show.", "The remaining notes are on the crystal's structure and ground state.", "Started from a learned potential's guess instead, DFT relaxes the crystal into another form, with space group Fmmm and 33.08 Å³ per atom, which is 44 meV per atom lower.", "The crystal lies 123 meV per atom above another structure of this formula, a measured one (COD 9009658) in space group R-3m."]}, "run_times": {"this_property": ["Our DFT code, r²SCAN+rVV10 single point, 33 runs: from 12 s (8 atoms, 480 k-points) to 99 s (16 atoms, 240 k-points) on 16 vCPUs (AMD EPYC), summing to 36 min.", "phonopy, phonon spectrum and thermal properties from given force constants (8 atoms): 1 s on 4 vCPUs (AMD EPYC).", "phonopy, phonon density of states from given force constants (8 atoms): 1 s on 4 vCPUs (AMD EPYC).", "Together these used 9.5 vCPU-hours."]}}